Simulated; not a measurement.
{"formula": "ZnCr2VO6", "space_group": "P1", "property": "piezoelectric response", "method": {"name": "r²SCAN+U (U = 1 eV on Cr and 1 eV on V), from the Berry phases and stresses of strained cells, the Born charges and the vibrations at Γ, at 0 K, with those charges from Berry phases, and with the electronic permittivity in HSE06, in its magnetic order", "program": "dft", "known_error": "In our tests of r²SCAN on three crystals like wurtzite, d₃₃ was 2 to 20% from the measured one, and a soft crystal's coefficients, or those whose electrons' and atoms' parts largely cancel, can be much further off; none of those tests was on a magnet."}, "notes": ["Perturbation theory here doesn't take r²SCAN with spin, so the electronic permittivity, on which k² and g rest in part, is HSE06's. In our tests HSE06's electronic permittivity was 5% below the measured one in MnO, and 7 to 25% below PBEsol+U's in four oxides.", "The coefficients are the independent ones of one domain, in Voigt's notation, with x along a and y in the plane of a and b. e is for a held strain, and d for a free crystal. Both change sign in the inverted crystal.", "The remaining notes are on the crystal's structure and ground state.", "In our tests on oxides, the gap in r²SCAN with a U missed measured ones by 0.5 eV on average, and was about as often too wide as too narrow.", "r²SCAN+U can choose the wrong magnetic order, or give one to a crystal that really has none."], "caution": "The crystal's structure or ground state is in some doubt; see the notes after the results.", "values": {"largest_longitudinal_e_C_per_m2": 1.58, "largest_longitudinal_d_pC_per_N": 7.3, "largest_shear_d_pC_per_N": 12.2, "size_of_hydrostatic_d_pC_per_N": 4.3, "largest_longitudinal_g_mV_m_per_N": 53.0, "largest_thickness_coupling_k2_percent": 5.8, "largest_shear_thickness_coupling_k2_percent": 9.0, "largest_clamped_film_e31f_C_per_m2": 1.23, "largest_harvesting_figure_GPa": 10.4, "e_C_per_m2": {"e11": -0.18, "e12": -0.81, "e13": -0.21, "e14": 0.14, "e15": -0.82, "e16": -0.3, "e21": -0.27, "e22": 0.63, "e23": -0.02, "e24": -0.62, "e25": 0.01, "e26": -0.3, "e31": -0.92, "e32": -1.02, "e33": -0.22, "e34": 0.17, "e35": -0.35, "e36": -0.18}, "d_pC_per_N": {"d11": 0.8, "d12": -3.3, "d13": 0.0, "d14": 2.3, "d15": -9.7, "d16": -2.9, "d21": -2.1, "d22": 3.3, "d23": -0.5, "d24": -7.2, "d25": 0.9, "d26": -3.4, "d31": -1.8, "d32": -2.9, "d33": 1.3, "d34": 2.2, "d35": -4.4, "d36": -1.8}}, "structure": {"cell": {"a": 4.979, "b": 5.024, "c": 5.366, "alpha": 90.88, "beta": 117.24, "gamma": 119.24}, "sites": [["Zn", "1a", 0, 0, 0], ["Cr", "1a", 0.4422, 0.2138, 0.6467], ["Cr", "1a", 0.4506, 0.7221, 0.158], ["V", "1a", 0.0416, 0.5201, 0.5526], ["O", "1a", 0.2692, 0.9262, 0.8613], ["O", "1a", 0.274, 0.8085, 0.3874], ["O", "1a", 0.5286, 0.5985, 0.8545], ["O", "1a", 0.5962, 0.4493, 0.3812], ["O", "1a", 0.9495, 0.1252, 0.3627], ["O", "1a", 0.9512, 0.3383, 0.8604]], "relaxed_in": "r²SCAN+U (U = 1 eV on Cr and 1 eV on V)", "starting_structure": "a calculated one from the Alexandria database"}, "ground_state": {"method": "r²SCAN+U", "program": "dft", "energy_above_hull_meV_per_atom": 76, "magnetic_order": "ferromagnetic", "kind_of_order_is_decided_in_this_method": false}, "notes_on_the_results": {"notes": ["Elastic constants, with the atoms free and no field: C₁₁ = 366, C₁₂ = 166, C₁₃ = 146, C₂₂ = 339, C₂₃ = 138, C₃₃ = 306, C₄₄ = 95.0, C₅₅ = 90.4 and C₆₆ = 101 GPa, among others.", "The longitudinal e is largest in size along (x, y, z) = (0.33, −0.79, 0.51), at −1.58 C/m². Of that, −0.10 comes from the electrons with the atoms held, and −1.48 from the atoms' shifts.", "A plate's most nearly longitudinal thickness vibration has a coupling k² of up to 5.8%, with the plate's normal along (x, y, z) = (0.29, −0.81, 0.51). Along it, the static permittivity with the cell held is 14.7, and the stiffness against stretching is 311 GPa. A shear thickness vibration's k² is up to 9.0%, with the normal along (x, y, z) = (−0.72, 0.70, 0.00). Its motion is along (x, y, z) = (−0.31, −0.38, 0.87), with an e of 0.98 C/m² in size and a stiffness at zero field of 80.8 GPa. The static permittivity along that normal is 13.6.", "In a film that its substrate holds in the plane, the transverse coefficient e₃₁,f, which is the charge on its faces for a stretch in the plane, is up to 1.23 C/m² in size, with the film's normal along (x, y, z) = (0.51, −0.65, 0.56). With that normal, e₃₁,f is +1.23 C/m² for a stretch along (x, y, z) = (−0.58, 0.22, 0.78), against −0.26 for one across that. Of the +1.23, −0.04 comes from the electrons with the atoms held, and +1.27 from the atoms' shifts. The harvesting figure e₃₁,f²/ε is up to 10.4 GPa, with the normal along (x, y, z) = (0.44, −0.73, 0.51), where e₃₁,f is 1.22 C/m² in size and the film's relative permittivity is 16.2.", "In size, the largest longitudinal d is 7.3 pC/N, along (x, y, z) = (0.31, −0.83, 0.47). The largest voltage coefficient g of a plate with electrodes on its faces, which is d over the free crystal's permittivity, both along its normal, is 53.0 mV m/N, along (x, y, z) = (0.24, −0.89, 0.39). The largest shear coefficient of any cut is 12.2 pC/N in size, with the field along (x, y, z) = (−0.76, 0.65, −0.04), and the shear in a plane that contains the field. The hydrostatic coefficient, which is the polarisation that an equal pressure on all sides gives, is 4.3 pC/N in size.", "For comparison, the crystal was relaxed again and calculated wholly in PBEsol, with a U of 2.8 eV on Cr and 2.4 eV on V. Its volume there is 0.6% smaller. Its gap on the k-mesh is then 0.90 eV. That gives a largest longitudinal e of 1.56 C/m² and d of 7.8 pC/N. That relaxation, and any run in PBEsol with phonons or Berry phases, count in this record's times, but not in its values.", "The remaining notes are on the crystal's structure and ground state.", "The magnetic order is undecided, since the lowest states are too close to rank with confidence.", "The gap depends on the order: in r²SCAN+U and on the same k-points, another state, with opposed spins and no net moment, has a gap that is 0.30 eV wider."]}, "run_times": {"this_property": ["r²SCAN+U finite-difference Γ-point phonons with their ground state (10 atoms, 240 k-points, spin-polarised): 20 min on 16 vCPUs (Intel Xeon).", "r²SCAN+U single point with Berry-phase polarisation, 74 runs (10 atoms, spin-polarised): from 15 s (294 k-points) to 63 s (448 k-points) on 16 vCPUs, summing to 50 min.", "HSE06 single point (10 atoms, 100 k-points, spin-polarised): 4.8 min on 16 vCPUs (Intel Xeon).", "HSE06 DFPT permittivity and Born charges with their ground state (10 atoms, 100 k-points, further k-points of its own for the field's response, spin-polarised): 9.4 min on 16 vCPUs (Intel Xeon).", "PBEsol+U single point, 4 runs (10 atoms, spin-polarised): from 20 s (60 k-points, light settings) to 44 s (120 k-points) on 4 vCPUs (Intel Xeon), summing to 1.9 min.", "PBEsol+U single point (10 atoms, 480 k-points, spin-polarised): 23 s on 16 vCPUs (Intel Xeon).", "PBEsol+U search for the lowest filling of the orbitals, 2 runs (10 atoms, 3×3×3 k-mesh, spin-polarised, light settings): 13 to 61 s each on 4 vCPUs (Intel Xeon).", "PBEsol+U relaxation, 2 runs (10 atoms, spin-polarised): 17 s (6×6×6 k-mesh, 8 steps) and 34 s (448 k-points, 2 steps) on 16 vCPUs.", "PBEsol+U single point with band energies, 2 runs (10 atoms, 448 k-points, spin-polarised): 32 s (bands at 68 k-points) and 40 s (bands at 655 k-points) on 16 vCPUs (Intel Xeon).", "PBEsol+U DFPT Γ-point phonons, permittivity and Born charges with their ground state (10 atoms, 240 k-points, further k-points of its own for the field's response, spin-polarised): 3.0 min on 16 vCPUs (Intel Xeon).", "PBEsol+U single point with Berry-phase polarisation, 13 runs (10 atoms, 9×9×9 k-mesh, spin-polarised): 21 s to 1.8 min each on 16 vCPUs, summing to 13 min.", "Together these used 28 vCPU-hours."]}}